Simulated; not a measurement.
{"formula": "Cs2Sr(CO3)2", "space_group": "R-3m", "property": "band gap", "method": {"name": "HSE06, without phonons or spin–orbit coupling, but for the values that name the coupling", "program": "dft"}, "structure": {"cell": {"a": 5.779, "c": 19.877}, "sites": [["Cs", "6c", 0, 0, 0.213], ["Sr", "3a", 0, 0, 0], ["C", "6c", 0, 0, 0.4048], ["O", "18h", 0.129, 0.871, 0.5949]], "relaxed_in": "r²SCAN", "starting_structure": "a calculated one, made by putting other elements into a structure from the Materials Project or the Crystallography Open Database and relaxing it with the learned potential PET-OMat"}, "values": {"band_gap_eV": 6.13, "gap_type": "direct", "valence_top_at": "Γ", "conduction_bottom_at": "Γ", "least_direct_gap_eV": 6.13, "band_gap_with_spin_orbit_eV": 6.13}, "ground_state": {"method": "r²SCAN", "program": "dft", "energy_above_hull_meV_per_atom": 13, "band_gap_eV": 5.02, "magnetic_order": "none"}, "notes_on_the_results": {"notes": ["Spin–orbit coupling doesn't change the gap in r²SCAN on this structure, and so is taken not to change HSE06's."], "on_the_method": {"known_error": "In our tests on 19 crystals other than halides to which it gave over 6 eV, HSE06 missed the measured gap, mostly an edge of absorption, by 0.65 eV on average, and was usually too narrow."}}, "run_times": {"this_property": ["HSE06 single point with band energies (11 atoms, 36 k-points, bands at 3 k-points): 13 s on 16 vCPUs (Intel Xeon).", "r²SCAN+SOC single point with band energies (11 atoms, 4×4×4 k-mesh, with a search for the band edges over many further k-points): 14 s on 16 vCPUs (Intel Xeon).", "Together these used 7.2 vCPU-minutes.", "Of these, the runs added for a study of the band edges with spin–orbit coupling (methods run: r²SCAN+SOC) used 3.7 vCPU-minutes.", "A calculation may also rest on runs that weren't added for it."]}}